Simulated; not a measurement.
{"formula": "BaCaZr8(PO4)12", "space_group": "P-1", "property": "refractive index and optical absorption", "method": {"name": "r²SCAN by independent particles, moved to HSE06's gap, without excitons, local fields, phonons or spin–orbit coupling", "program": "dft", "known_error": "In our tests on 54 crystals with direct gaps over 1.2 eV, it missed the refractive index measured below the gap by 3% on average, while Abbe numbers were about a quarter too high, and absorption near the edge was often only half the measured."}, "notes": ["The onsets share the error of HSE06's gap. In our tests on 19 crystals other than halides to which it gave over 6 eV, HSE06 missed the measured gap, mostly an edge of absorption, by 0.65 eV on average, and was usually too narrow.", "Coordinates of k are in the reciprocal axes of the conventional cell.", "The remaining notes are on the crystal's structure and ground state.", "The gap in r²SCAN is typically 20 to 30% too narrow, by our tests."], "structure": {"cell": {"a": 8.738, "b": 9.309, "c": 12.754, "alpha": 94.99, "beta": 90, "gamma": 90.07}, "sites": [["Ba", "1a", 0, 0, 0], ["Ca", "1h", 0.5, 0.5, 0.5], ["Zr", "2i", -0.0012, 0.2839, 0.3542], ["Zr", "2i", 0.0038, 0.3029, 0.8442], ["Zr", "2i", 0.4954, 0.7953, 0.3559], ["Zr", "2i", 0.5014, 0.7929, 0.8571], ["P", "2i", 0.1354, 0.3455, 0.1073], ["P", "2i", 0.1496, 0.6311, 0.3953], ["P", "2i", 0.2187, 0.0033, 0.7519], ["P", "2i", 0.2919, 0.5045, 0.7391], ["P", "2i", 0.3506, 0.8579, 0.1082], ["P", "2i", 0.3613, 0.1454, 0.3931], ["O", "2i", 0.0422, 0.2685, 0.1876], ["O", "2i", 0.0509, 0.6874, 0.4884], ["O", "2i", 0.0948, 0.2767, -0.0036], ["O", "2i", 0.0944, 0.5055, 0.1126], ["O", "2i", 0.0936, 0.0933, 0.812], ["O", "2i", 0.1003, 0.7069, 0.2989], ["O", "2i", 0.138, 0.4676, 0.3726], ["O", "2i", 0.1436, 0.8895, 0.6755], ["O", "2i", 0.1824, 0.8106, 0.0932], ["O", "2i", 0.1872, 0.5798, 0.6656], ["O", "2i", 0.19, 0.1623, 0.3757], ["O", "2i", 0.2008, 0.3954, 0.7975], ["O", "2i", 0.3066, 0.3291, 0.1262], ["O", "2i", 0.3151, 0.9339, 0.8342], ["O", "2i", 0.314, 0.1034, 0.6882], ["O", "2i", 0.3201, 0.6656, 0.42], ["O", "2i", 0.354, 0.023, 0.1167], ["O", "2i", 0.3687, 0.6137, 0.8184], ["O", "2i", 0.4151, 0.423, 0.6698], ["O", "2i", 0.3949, 0.9859, 0.4064], ["O", "2i", 0.4118, 0.7977, 0.2083], ["O", "2i", 0.4111, 0.24, 0.4932], ["O", "2i", 0.445, 0.7982, 0.0136], ["O", "2i", 0.4537, 0.1982, 0.3025]], "relaxed_in": "r²SCAN", "starting_structure": "a calculated one from the Materials Project"}, "values": {"refractive_index_at_long_wavelengths": 1.66, "electronic_permittivity": 2.76, "refractive_index_at_589_nm": 1.68, "refractive_index_at_589_nm_by_polarisation": {"at 38° from c": 1.68, "nearly perpendicular to the bc plane": 1.68, "at 32° from b": 1.69}, "birefringence_at_long_wavelengths": 0.015, "birefringence_at_589_nm": 0.016, "abbe_number": 49, "onset_of_direct_absorption_at_1_per_μm_eV": 6.35, "onset_above_band_gap_eV": 0.04, "onset_of_direct_absorption_at_10_per_μm_eV": 6.61, "direct_absorption_at_589_nm_per_μm": 0, "efficiency_of_an_ideal_solar_cell_0.5_μm_thick_by_direct_absorption_percent": 0.0}, "ground_state": {"method": "r²SCAN", "program": "dft", "energy_above_hull_meV_per_atom": 2, "magnetic_order": "none"}, "notes_on_the_results": {"notes": ["Every transition is moved up by 1.21 eV, which makes the least direct gap 6.31 eV, as in HSE06. That is also its band gap. The calculated cell is nearly 2 copies of a smaller one, whose bands it folds together, so the least direct gap here may be an indirect gap of that smaller cell.", "The transition across r²SCAN's least direct gap, at the zone-boundary point k = (0.5, −0.5, 0) in this cell's folded zone, is weak: its Kane energy 2|p|²/m is 0.06 eV, as a mean over polarisations. That is summed over the 2 transitions within about 0.03 eV of the lowest. The first transition at that point whose mean Kane energy is 1 eV or more lies 0.60 eV higher.", "The polarisations' onsets lie close together: their spread, from where one reaches 1 per μm to where all do, is 0.03 eV.", "Up to 13 eV, the mean ε₂, smoothed by 0.1 eV, has peaks of 4.2 at 7.3 eV, 1.8 at 8.8 eV and 2.9 at 12.4 eV."]}, "run_times": {"this_property": ["HSE06 single point with band energies (70 atoms, 4 k-points, bands at 5 k-points): 84 s on 32 vCPUs (Intel Xeon).", "r²SCAN single point with independent-particle optics (70 atoms, 18 k-points, 498 bands, k·p interpolation between the k-points): 3.7 min on 16 vCPUs (Intel Xeon).", "r²SCAN single point with independent-particle optics (70 atoms, 18 k-points, 1 k-point for the optics, 184 empty bands): 2.4 min on 16 vCPUs (Intel Xeon).", "Together these used 2.4 vCPU-hours."]}}